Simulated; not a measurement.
{"formula": "CaNi2Sb2", "space_group": "P4/nmm", "property": "plasma frequency and Fermi velocity", "method": {"name": "r²SCAN", "program": "The DFT code and BoltzTraP2 26.3.1", "known_error": "In our tests on 28 metals, its plasma frequencies missed the measured ones by 13% in the median and were mostly too high, most of all in the magnets Fe and FeSn, at 1.7 and 2.6 times the measured."}, "notes": ["BoltzTraP2 interpolated the bands from 4554 irreducible k-points. The sums over the Fermi surface are at 300 K, without spin–orbit coupling. The plasma frequency is Drude's, unscreened. All electrons are taken to have one mean free path λ, which isn't calculated. Correlations that make electrons heavier are left out."], "structure": {"origin_choice": 2, "cell": {"a": 4.408, "c": 10.141}, "sites": [["Ca", "2c", 0.25, 0.25, 0.238], ["Ni", "2a", 0.75, 0.25, 0], ["Ni", "2c", 0.25, 0.25, 0.6263], ["Sb", "2b", 0.75, 0.25, 0.5], ["Sb", "2c", 0.25, 0.25, 0.8728]], "relaxed_in": "r²SCAN", "starting_structure": "a calculated one, made by putting other elements into a structure from the Materials Project or the Crystallography Open Database and relaxing it with the learned potential PET-OMat"}, "values": {"plasma_frequency_eV": 4.22, "rms_fermi_velocity_1e5_m_per_s": 4.86, "resistivity_times_mean_free_path_1e-16_ohm_m2": 14.3, "lowest_plasma_frequency_eV": 3.29, "highest_plasma_frequency_eV": 4.61, "resistivity_times_mean_free_path_along_best_axis_1e-16_ohm_m2": 12.1, "resistivity_times_mean_free_path_along_worst_axis_1e-16_ohm_m2": 22.1}, "ground_state": {"method": "r²SCAN", "program": "dft", "energy_above_hull_meV_per_atom": 13, "magnetic_order": "none"}, "notes_on_the_results": {"notes": ["The plasma frequency is 4.61 eV in the ab plane and 3.29 along c, with a root mean square of 4.22. On their own k-mesh, these sums have 0.57 states per eV and atom at the Fermi level.", "The resistivity times λ is 12.1 × 10⁻¹⁶ Ω m² in the ab plane and 22.1 along c, with a harmonic mean of 14.3."]}, "run_times": {"this_property": ["r²SCAN single point with band energies (10 atoms, 256 k-points, bands at 50 k-points): 16 s on 4 vCPUs (AMD EPYC).", "r²SCAN single point with band energies, 14 runs (10 atoms, 256 k-points): from 11 s (bands at 115 k-points) to 33 s (bands at 1,138 k-points) on 16 vCPUs (AMD EPYC), summing to 5.5 min.", "BoltzTraP2, band interpolation and Boltzmann transport, 5 runs (10 atoms, 6 bands): from 4 s (50 irreducible k-points) to 20 s (1,680 irreducible k-points) on 4 vCPUs (Intel Xeon), summing to 41 s.", "BoltzTraP2, band interpolation and Boltzmann transport (10 atoms, 6 bands, 4,554 irreducible k-points): 1.7 min on 32 vCPUs (AMD EPYC).", "Together these used 2.4 vCPU-hours."]}}